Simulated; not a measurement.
{"formula": "GaCr4Se8", "space_group": "F-43m", "property": "lattice thermal conductivity", "of": {"temperature_K": 300}, "method": {"name": "the phonons' Boltzmann equation with three-phonon, four-phonon and isotope scattering but none by electrons or spins, and wave-like tunnelling between branches, on forces from r²SCAN", "program": "The DFT code, phono3py 4.13 and FourPhonon 1.3, with our own scripts for the force constants", "known_error": "In our test on six metals, against the lattice's part in published calculations that have the electrons' scattering, three came within 15% and three were about 2 to 4 times too high, and four carbides and nitrides that we checked for their high values were 4 to 9 times too high."}, "notes": ["The crystal is taken as perfectly ordered, and any mixing of its elements on one kind of site, as in a solid solution, would usually lower the conductivity, and greatly if their masses differ widely.", "The conductivity is a mean over directions, for the perfect lattice as it is at 0 K, whether or not that survives to this temperature.", "The force constants were fitted to the forces in 60 randomly displaced supercells, without the long-range forces of Born charges, which need a gap.", "The forces are those of the ferromagnetic state that was calculated, at 0 K. Heat that the spins carry is left out, and so is their scattering of phonons. That scattering would lower the lattice's part, above all where the spins are disordered.", "In r²SCAN the crystal has no gap, or one of under 0.1 eV. Heat that electrons carry, which is most of a good metal's, is left out, and so is their scattering of phonons. In our test, InAs, InSb and black phosphorus, whose calculated gaps are under 0.1 eV, came within 13% of their measured conductivities. Cu, TiC and θ-TaN came within 15% of the lattice's part in published calculations that have that scattering, but W was 4 times as high. Al was about 2 to 3.5 times as high as published even without it. TiN, HfN, TaC and NbC, which were checked for their high values, were 4 to 9 times as high as published lattice parts.", "The strongest bonds set the cubic forces' share, which says little of a loosely held atom.", "The carriers' medians are weighted by the heat that each mode carries, and that of the free path needn't be the product of the other two. These medians follow whichever modes still carry the heat, so more scattering can raise them.", "Branches are counted from the lowest at each wavevector.", "The phonons' mesh has 729 wavevectors, and a listed mode's share of the heat is that of all its equivalent wavevectors together. The modes nearest Γ also stand for the longer waves that the mesh misses, so their shares, and those of the lowest frequencies, depend on the mesh.", "Tunnelling between branches is in the conductivity, and is left out of the shares of the heat and of the medians.", "An element's sites are numbered in the order in which the structure lists them.", "The heat capacity and the diffusivity too are the vibrations' alone.", "The supercells' electrons are smeared by 0.2 eV, which weakens any anomaly that comes from the Fermi surface.", "Wavevectors q are in the reciprocal axes of the conventional cell.", "The remaining notes are on the crystal's structure and ground state.", "Without a U, r²SCAN can turn an insulating sulfide or selenide with moments into a metal, as r²SCAN did GaV₄S₈ in our tests, though most such metals had no gap in HSE06 either.", "r²SCAN can give a metal moments that are too large, or that the real one lacks, and can choose the wrong order."], "caution": "Some of these results are doubtful; see the notes after them.", "values": {"conductivity_W_per_m_K": 6.5, "isotopically_pure_conductivity_W_per_m_K": 6.7, "conductivity_in_100_nm_grains_W_per_m_K": 3.5, "frequency_below_which_heat_is_carried_in_100_nm_grains_cm-1": {"50%": 53, "90%": 114}, "percent_of_heat_by_the_lowest_three_branches_in_100_nm_grains": 73, "lattice_thermal_diffusivity_mm2_per_s": 3.7, "isochoric_heat_capacity_MJ_per_m3_K": 1.79, "heat_carriers": {"median_free_path_nm": 71, "median_speed_km_per_s": 2.1, "median_lifetime_ps": 33, "percent_of_heat_capacity_that_carries_half_the_heat": 0.9}, "frequency_below_which_heat_is_carried_cm-1": {"50%": 40, "90%": 87}, "percent_of_heat_by_frequency_cm-1": {"0 to 20": 13, "20 to 40": 34, "40 to 60": 32, "60 to 80": 8, "80 to 100": 5, "100 to 120": 3, "over 120": 4}, "percent_of_heat_by_branch": {"1": 24, "2": 31, "3": 30, "4": 3, "5": 2, "6": 1, "7 to 39": 9}, "modes_that_carry_the_most_heat": [{"branch": 3, "at": "q = (1/9, 1/9, 1/9)", "equivalent_wavevectors": 8, "frequency_cm-1": 26, "speed_km_per_s": 4.1, "lifetime_ps": 130, "percent_of_heat": 9.8}, {"branch": 3, "at": "q = (1/3, 1/9, 1/9)", "equivalent_wavevectors": 24, "frequency_cm-1": 46, "speed_km_per_s": 3.6, "lifetime_ps": 33, "percent_of_heat": 4.1}, {"branch": 2, "at": "q = (1/9, 1/9, 1/9)", "equivalent_wavevectors": 8, "frequency_cm-1": 13, "speed_km_per_s": 2.0, "lifetime_ps": 200, "percent_of_heat": 3.8}, {"branch": 1, "at": "q = (1/9, 1/9, 1/9)", "equivalent_wavevectors": 8, "frequency_cm-1": 13, "speed_km_per_s": 2.0, "lifetime_ps": 200, "percent_of_heat": 3.8}, {"branch": 2, "at": "q = (1/3, 1/9, 1/9)", "equivalent_wavevectors": 24, "frequency_cm-1": 26, "speed_km_per_s": 2.1, "lifetime_ps": 80, "percent_of_heat": 3.3}, {"branch": 3, "at": "q = (2/9, 0, 0)", "equivalent_wavevectors": 6, "frequency_cm-1": 28, "speed_km_per_s": 3.8, "lifetime_ps": 68, "percent_of_heat": 3.2}, {"branch": 2, "at": "q = (2/9, 2/9, 0)", "equivalent_wavevectors": 12, "frequency_cm-1": 23, "speed_km_per_s": 2.3, "lifetime_ps": 120, "percent_of_heat": 3.1}, {"branch": 1, "at": "q = (1/3, 1/9, 1/9)", "equivalent_wavevectors": 24, "frequency_cm-1": 26, "speed_km_per_s": 2.3, "lifetime_ps": 57, "percent_of_heat": 2.9}], "heat_capacity_weighted_anharmonic_linewidth_percent_of_frequency": 0.75, "cubic_forces_at_classical_thermal_displacements_percent_of_harmonic": 18, "four_phonon_percent_of_heat_carrying_phonons_scattering": 6, "tunnelling_percent_of_conductivity": 2}, "structure": {"cell": {"a": 10.413}, "sites": [["Ga", "4a", 0, 0, 0], ["Cr", "16e", 0.3828, 0.3828, 0.3828], ["Se", "16e", 0.1344, 0.1344, 0.1344], ["Se", "16e", 0.6202, 0.6202, 0.6202]], "relaxed_in": "r²SCAN", "starting_structure": "a calculated one, made by putting other elements into a structure from the Materials Project or the Crystallography Open Database and relaxing it with the learned potential PET-OMat"}, "ground_state": {"method": "r²SCAN", "program": "dft", "energy_above_hull_meV_per_atom": 4, "magnetic_order": "ferromagnetic"}, "notes_on_the_results": {"notes": ["Its phonons live so long that scattering by electrons, which is left out, may well dominate. So the conductivity may be several times too high, and fall too fast with temperature.", "The conductivity would be 6% higher without four-phonon scattering, and unchanged in the relaxation-time approximation.", "Our own correction for the longest sound waves, which phono3py's mesh samples poorly, gives 13% of the conductivity.", "The grains' walls are taken to scatter every phonon. The conductivity in grains includes 0.12 W/(m K) of tunnelling, which was calculated again with the walls' scattering added to the modes' widths.", "By the fitted force constants, the lowest optical mode at Γ is 92 cm⁻¹, with 71% of its kinetic energy on Se (51% on Se2 and 20% on Se1) and 29% on Cr; and the lowest mode of the waves that double the cell, at L, is 48 cm⁻¹, moving the atoms mostly across the wavevector, with 71% of its kinetic energy on Se (36% on Se2 and 35% on Se1) and 24% on Cr. A mode can be low because its atoms are heavy, so these shares needn't show which atom is held most loosely.", "A separate calculation of its harmonic spectrum, by frozen waves, found no imaginary mode at its own wavevectors."]}, "run_times": {"this_property": ["Drawing of randomly displaced supercells: 1 s on 4 vCPUs (AMD EPYC).", "r²SCAN single point, 64 runs (spin-polarised): from 49 s (39 atoms, 24 k-points) to 7.8 min (65 atoms, 24 k-points) on 16 vCPUs (AMD EPYC), summing to 1.8 h.", "phono3py and FourPhonon, phonon Boltzmann transport with three-phonon scattering and randomly sampled four-phonon processes, after a fit of force constants to given forces (13 atoms, 729 three-phonon q-points): 70 s on 16 vCPUs (Intel Xeon).", "Together these used 30 vCPU-hours."]}}